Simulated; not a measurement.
{"series": "The ions of Mo(NMe2)ₙ, in the gas", "what_changes": "the number of NMe2 ligands, n", "about": "These values are gathered from the members' own records, and the series may have further members that aren't given here. A pair of members is compared in the methods that have both. The methods disagree on it if two put it in opposite orders, each by more than any stated margin, and it's otherwise too close to tell if one is within that margin. Signs are counted likewise. A percentage is null where the mean size is within the margin. Agreement between methods doesn't show that they're right.", "quantities": [{"quantity": "the vertical ionisation energy, in eV", "methods_and_checks": ["Single points in PySCF, in a triple-zeta basis with diffuse functions (quadruple zeta for CCSD(T)), on ωB97X-D3(BJ) structures, with a shared spin–orbit shift and, unless the value is vertical, zero-point energy. A member may never have been made. The check that follows covers only the members that are marked as within it. On 24 measured vertical ionisation energies of transition metals' compounds (d⁰ and d¹⁰ halides and oxides, metallocenes and two carbonyls), ωB97M-V is off by a mean of 0.22 eV (2.3%), which passes the limit of 5% that was set beforehand, as do its trends."], "members": [{"member": "Mo(NMe2)", "note": "In the reference determinant of B2GP-PLYP-D3(BJ), Mo(NMe2)⁺ at the neutral's structure is a mixture of spins (⟨S²⟩ is 6.63, against 6.00 for a pure quintet), which makes B2GP-PLYP-D3(BJ) less sure.", "ωB97M-V": 6.19, "PBE0-D3(BJ)": 6.13, "r²SCAN-D4": 6.1, "B2GP-PLYP-D3(BJ)": 6.26, "CCSD(T)": 6.17}, {"member": "Mo(NMe2)2", "note": "In the reference determinant of CCSD(T), Mo(NMe2)2⁺ at the neutral's structure is a mixture of spins (⟨S²⟩ is 4.17, against 3.75 for a pure quartet), which makes CCSD(T) and B2GP-PLYP-D3(BJ) less sure.", "ωB97M-V": 6.53, "PBE0-D3(BJ)": 6.42, "r²SCAN-D4": 6.36, "B2GP-PLYP-D3(BJ)": 6.68, "CCSD(T)": 6.54}, {"member": "Mo(NMe2)3", "note": "In r²SCAN-D4, Mo(NMe2)3⁺ at the neutral's structure slid away from the electronic state that it started in.", "ωB97M-V": 7.18, "PBE0-D3(BJ)": 7.1, "r²SCAN-D4": 6.55, "B2GP-PLYP-D3(BJ)": 7.04}, {"member": "Mo(NMe2)4", "note": "ωB97M-V lies 0.31 eV outside the other functionals' range for this value, so the main value is unsure. In smaller compounds of transition metals where it did so, CCSD(T) usually lay towards the others.", "ωB97M-V": 5.42, "PBE0-D3(BJ)": 5.11, "r²SCAN-D4": 4.87, "B2GP-PLYP-D3(BJ)": 5.0}], "agreement": {"margin": 0.05, "all methods": {"on_each_member's_sign": {"agree": 4, "disagree": 0}, "on_each_pair's_order": {"agree": 6, "disagree": 0}}, "PBE0-D3(BJ) against ωB97M-V": {"on_each_member's_sign": {"agree": 4, "disagree": 0}, "on_each_pair's_order": {"agree": 6, "disagree": 0}, "mean_difference": -0.14, "mean_absolute_difference_as_percent_of_the_mean_size": 2.2, "mean_absolute_difference_in_changes_between_members_as_percent_of_their_mean_size": 13.9}, "r²SCAN-D4 against ωB97M-V": {"on_each_member's_sign": {"agree": 4, "disagree": 0}, "on_each_pair's_order": {"agree": 6, "disagree": 0}, "mean_difference": -0.36, "mean_absolute_difference_as_percent_of_the_mean_size": 5.7, "mean_absolute_difference_in_changes_between_members_as_percent_of_their_mean_size": 35.6}, "B2GP-PLYP-D3(BJ) against ωB97M-V": {"on_each_member's_sign": {"agree": 4, "disagree": 0}, "on_each_pair's_order": {"agree": 6, "disagree": 0}, "mean_difference": -0.085, "mean_absolute_difference_as_percent_of_the_mean_size": 3.1, "mean_absolute_difference_in_changes_between_members_as_percent_of_their_mean_size": 34.2}, "CCSD(T) against ωB97M-V": {"on_each_member's_sign": {"agree": 2, "disagree": 0}, "on_each_pair's_order": {"agree": 1, "disagree": 0}, "mean_difference": -0.005, "mean_absolute_difference_as_percent_of_the_mean_size": 0.2, "mean_absolute_difference_in_changes_between_members_as_percent_of_their_mean_size": 8.8}}}, {"quantity": "the adiabatic ionisation energy, in eV", "methods_and_checks": ["Single points in PySCF, in a triple-zeta basis with diffuse functions (quadruple zeta for CCSD(T)), on ωB97X-D3(BJ) structures, with a shared spin–orbit shift and, unless the value is vertical, zero-point energy. A member may never have been made. Each ion has the lowest form that any start reached. Other isomers weren't searched for, and may lie lower. The check that follows covers only the members that are marked as within it. On 23 measured adiabatic ionisation energies of transition metals' compounds (small oxides, carbonyls, Cp compounds and three monofluorides), ωB97M-V is off by a mean of 0.22 eV (2.9%), which passes the limit of 5% that was set beforehand, as do its trends."], "members": [{"member": "Mo(NMe2)", "ωB97M-V": 6.14, "PBE0-D3(BJ)": 6.09, "r²SCAN-D4": 6.07, "B2GP-PLYP-D3(BJ)": 6.14, "CCSD(T)": 6.06}, {"member": "Mo(NMe2)2", "ωB97M-V": 5.84, "PBE0-D3(BJ)": 5.78, "r²SCAN-D4": 5.69, "B2GP-PLYP-D3(BJ)": 5.68, "CCSD(T)": 5.8}, {"member": "Mo(NMe2)3", "note": "The singlet of Mo(NMe2)3⁺ lies too close to its triplet to be sure of its spin.", "ωB97M-V": 5.76, "PBE0-D3(BJ)": 5.66, "r²SCAN-D4": 5.46, "B2GP-PLYP-D3(BJ)": 5.49}, {"member": "Mo(NMe2)4", "ωB97M-V": 5.36, "PBE0-D3(BJ)": 5.09, "r²SCAN-D4": 4.89, "B2GP-PLYP-D3(BJ)": 4.99}], "agreement": {"margin": 0.05, "all methods": {"on_each_member's_sign": {"agree": 4, "disagree": 0}, "on_each_pair's_order": {"agree": 6, "disagree": 0}}, "PBE0-D3(BJ) against ωB97M-V": {"on_each_member's_sign": {"agree": 4, "disagree": 0}, "on_each_pair's_order": {"agree": 6, "disagree": 0}, "mean_difference": -0.12, "mean_absolute_difference_as_percent_of_the_mean_size": 2.1, "mean_absolute_difference_in_changes_between_members_as_percent_of_their_mean_size": 28.9}, "r²SCAN-D4 against ωB97M-V": {"on_each_member's_sign": {"agree": 4, "disagree": 0}, "on_each_pair's_order": {"agree": 6, "disagree": 0}, "mean_difference": -0.247, "mean_absolute_difference_as_percent_of_the_mean_size": 4.3, "mean_absolute_difference_in_changes_between_members_as_percent_of_their_mean_size": 55.8}, "B2GP-PLYP-D3(BJ) against ωB97M-V": {"on_each_member's_sign": {"agree": 4, "disagree": 0}, "on_each_pair's_order": {"agree": 6, "disagree": 0}, "mean_difference": -0.2, "mean_absolute_difference_as_percent_of_the_mean_size": 3.5, "mean_absolute_difference_in_changes_between_members_as_percent_of_their_mean_size": 50.4}, "CCSD(T) against ωB97M-V": {"on_each_member's_sign": {"agree": 2, "disagree": 0}, "on_each_pair's_order": {"agree": 1, "disagree": 0}, "mean_difference": -0.06, "mean_absolute_difference_as_percent_of_the_mean_size": 1.0, "mean_absolute_difference_in_changes_between_members_as_percent_of_their_mean_size": 13.3}}}, {"quantity": "the adiabatic electron affinity, in eV", "methods_and_checks": ["Single points in PySCF, in a triple-zeta basis with diffuse functions (quadruple zeta for CCSD(T)), on ωB97X-D3(BJ) structures, with a shared spin–orbit shift and, unless the value is vertical, zero-point energy. A member may never have been made. Each ion has the lowest form that any start reached. Other isomers weren't searched for, and may lie lower. The check that follows covers only the members that are marked as within it. On 36 measured adiabatic electron affinities of transition metals' compounds (mostly oxides and carbonyls, with only two halides), ωB97M-V is off by a mean of 0.20 eV (9.8%), which passes the limit of 12% that was set beforehand, as do its trends."], "members": [{"member": "Mo(NMe2)", "note": "In the reference determinant of B2GP-PLYP-D3(BJ), Mo(NMe2)⁻ is a mixture of spins (⟨S²⟩ is 6.49, against 6.00 for a pure quintet), which makes B2GP-PLYP-D3(BJ) less sure.", "ωB97M-V": 0.66, "PBE0-D3(BJ)": 0.41, "r²SCAN-D4": 0.4, "B2GP-PLYP-D3(BJ)": 0.51, "CCSD(T)": 0.7}, {"member": "Mo(NMe2)2", "note": "In the reference determinant of B2GP-PLYP-D3(BJ), Mo(NMe2)2⁻ is a mixture of spins (⟨S²⟩ is 4.14, against 3.75 for a pure quartet), which makes B2GP-PLYP-D3(BJ) less sure.", "ωB97M-V": 0.59, "PBE0-D3(BJ)": 0.31, "r²SCAN-D4": 0.26, "B2GP-PLYP-D3(BJ)": 0.41, "CCSD(T)": 0.58}, {"member": "Mo(NMe2)3", "note": "In the reference determinant of B2GP-PLYP-D3(BJ), Mo(NMe2)3⁻ is a mixture of spins (⟨S²⟩ is 2.89, against 2.00 for a pure triplet), which makes B2GP-PLYP-D3(BJ) less sure. In B2GP-PLYP-D3(BJ), Mo(NMe2)3⁻ slid away from the electronic state that it started in.", "ωB97M-V": 0.24, "PBE0-D3(BJ)": 0.13, "r²SCAN-D4": 0.2, "B2GP-PLYP-D3(BJ)": -0.08}, {"member": "Mo(NMe2)4", "note": "In ωB97M-V the anion lies above the neutral and a free electron, so it's at best metastable.", "ωB97M-V": -0.09, "PBE0-D3(BJ)": -0.21, "r²SCAN-D4": -0.16, "B2GP-PLYP-D3(BJ)": -0.41}], "agreement": {"margin": 0.05, "all methods": {"on_each_member's_sign": {"agree": 3, "disagree": 1}, "on_each_pair's_order": {"agree": 6, "disagree": 0}}, "PBE0-D3(BJ) against ωB97M-V": {"on_each_member's_sign": {"agree": 4, "disagree": 0}, "on_each_pair's_order": {"agree": 6, "disagree": 0}, "mean_difference": -0.19, "mean_absolute_difference_as_percent_of_the_mean_size": 48.1, "mean_absolute_difference_in_changes_between_members_as_percent_of_their_mean_size": 24.6}, "r²SCAN-D4 against ωB97M-V": {"on_each_member's_sign": {"agree": 4, "disagree": 0}, "on_each_pair's_order": {"agree": 6, "disagree": 0}, "mean_difference": -0.175, "mean_absolute_difference_as_percent_of_the_mean_size": 44.3, "mean_absolute_difference_in_changes_between_members_as_percent_of_their_mean_size": 40.8}, "B2GP-PLYP-D3(BJ) against ωB97M-V": {"on_each_member's_sign": {"agree": 3, "disagree": 1}, "on_each_pair's_order": {"agree": 6, "disagree": 0}, "mean_difference": -0.242, "mean_absolute_difference_as_percent_of_the_mean_size": 61.4, "mean_absolute_difference_in_changes_between_members_as_percent_of_their_mean_size": 25.0}, "CCSD(T) against ωB97M-V": {"on_each_member's_sign": {"agree": 2, "disagree": 0}, "on_each_pair's_order": {"agree": 1, "disagree": 0}, "mean_difference": 0.015, "mean_absolute_difference_as_percent_of_the_mean_size": 4.0, "mean_absolute_difference_in_changes_between_members_as_percent_of_their_mean_size": 71.4}}}, {"quantity": "the peak of the total cross section for ionisation by electrons, in Å²", "methods_and_checks": ["The binary-encounter-Bethe (BEB) model, on PySCF's Hartree–Fock orbitals with its threshold moved to DFT's ionisation energy, or on G₀W₀'s levels from ωB97X-D3(BJ). Both have core potentials beyond Ne. On 1 measured peak cross section of a transition metal's compound, BEB on Hartree–Fock's levels is off by 0.30 Å² (2.0%), but that is too few to judge."], "members": [{"member": "Mo(NMe2)", "BEB on Hartree–Fock's levels": 14.2, "BEB on G₀W₀'s levels": 16.5}, {"member": "Mo(NMe2)2", "BEB on Hartree–Fock's levels": 21.0, "BEB on G₀W₀'s levels": 24.8}, {"member": "Mo(NMe2)3", "BEB on Hartree–Fock's levels": 28.5, "BEB on G₀W₀'s levels": 33.8}, {"member": "Mo(NMe2)4", "BEB on Hartree–Fock's levels": 37.5, "BEB on G₀W₀'s levels": 44.0}], "agreement": {"BEB on G₀W₀'s levels against BEB on Hartree–Fock's levels": {"on_each_member's_sign": {"agree": 4, "disagree": 0}, "on_each_pair's_order": {"agree": 6, "disagree": 0}, "mean_difference": 4.47, "mean_absolute_difference_as_percent_of_the_mean_size": 17.7, "mean_absolute_difference_in_changes_between_members_as_percent_of_their_mean_size": 18.2}}}, {"quantity": "the mean static electronic polarisability, in Å³", "methods_and_checks": ["ωB97M-V without its VV10 term, in PySCF, with all electrons in x2c-TZVPPall and diffuse functions. The polarisability is the electronic part alone, from the dipole in small static fields. The check that follows covers only the members that are marked as within it. On 16 measured polarisabilities (of hydrides, halides, three metallocenes and OsO4), ωB97M-V is off by a mean of 0.31 Å³ (3.6%), which passes the limit of 6% that was set beforehand, as do its trends."], "members": [{"member": "Mo(NMe2)", "ωB97M-V": 15.8}, {"member": "Mo(NMe2)2", "ωB97M-V": 19.4}, {"member": "Mo(NMe2)3", "ωB97M-V": 23.4}, {"member": "Mo(NMe2)4", "ωB97M-V": 28.5}]}]}